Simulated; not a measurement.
{"formula": "CsFeMo2O8", "space_group": "P-3m1", "property": "infrared spectrum", "method": {"name": "r²SCAN+U (U = 2.5 eV on Fe and 2.7 eV on Mo), from the harmonic vibrations at Γ and the Born charges, with those charges from Berry phases, and with the electronic permittivity in HSE06", "program": "dft", "known_error": "In our tests of r²SCAN on 200 measured infrared and Raman lines of 41 crystals, half of the frequencies were within 1.6% and nine in ten within 7%, soft ones worst, but no intensity was compared with a measurement; none of those tests was on a magnet."}, "notes": ["In our tests HSE06's electronic permittivity was 5% below the measured one in MnO, and 7 to 25% below PBEsol+U's in four oxides.", "By symmetry, the optical modes are 4A1g + 5Eg, seen in Raman spectra alone; 5A2u + 6Eu, seen in infrared spectra alone; and A1u + A2g, seen in neither.", "Only a few kinds of bond are examined in naming a mode's motion, so it may also stretch others.", "The magnetic order has less symmetry than the atoms, and the modes are averaged over its domains, so any splitting that it causes is left out.", "The lines are at their harmonic, transverse frequencies, and a negative one is imaginary. Stability away from Γ wasn't calculated. Intensities are areas, averaged over directions and for a mole of the formula as it's written. A relative one has the largest as 100, and is null where symmetry forbids the line. Brackets give the direction of the field that is absorbed. Only the main shares of the kinetic energy are given.", "The remaining notes are on the crystal's structure and ground state.", "In our tests on oxides, the gap in r²SCAN with a U missed measured ones by 0.5 eV on average, and was about as often too wide as too narrow.", "r²SCAN+U can choose the wrong magnetic order, or give one to a crystal that really has none."], "caution": "Some of these results are doubtful; see the notes after them.", "values": {"infrared_active_lines": 11, "strongest_line_cm-1": null, "as_calculated_for_the_unstable_structure": {"strongest_line_cm-1": 803, "its_intensity_km_per_mol": 7137, "total_intensity_km_per_mol": 11631, "highest_polar_longitudinal_frequency_cm-1": 971, "lines": [{"frequency_cm-1": -41, "symmetry": "A2g", "relative_intensity": null, "raman_active": false, "kinetic_energy": "O 100%", "motion": "turns MoO₄ groups"}, {"frequency_cm-1": 42, "symmetry": "Eg", "relative_intensity": null, "raman_active": true, "kinetic_energy": "O 75%, Mo 25%"}, {"frequency_cm-1": 59, "symmetry": "Eu (⊥ c)", "relative_intensity": 0, "raman_active": false, "kinetic_energy": "Cs 74%"}, {"frequency_cm-1": 81, "symmetry": "A2u (∥ c)", "relative_intensity": 0, "raman_active": false, "kinetic_energy": "Cs 73%"}, {"frequency_cm-1": 130, "symmetry": "A1u", "relative_intensity": null, "raman_active": false, "kinetic_energy": "O 100%", "motion": "turns MoO₄ groups"}, {"frequency_cm-1": 148, "symmetry": "Eu (⊥ c)", "relative_intensity": 1, "raman_active": false, "kinetic_energy": "O 96%", "motion": "turns MoO₄ groups"}, {"frequency_cm-1": 148, "symmetry": "Eg", "relative_intensity": null, "raman_active": true, "kinetic_energy": "O 69%, Mo 31%"}, {"frequency_cm-1": 156, "symmetry": "A1g", "relative_intensity": null, "raman_active": true, "kinetic_energy": "Mo 76%, O 24%", "motion": "shifts MoO₄ groups"}, {"frequency_cm-1": 235, "symmetry": "Eu (⊥ c)", "relative_intensity": 24, "raman_active": false, "kinetic_energy": "Fe 73%, O 24%"}, {"frequency_cm-1": 258, "symmetry": "A2u (∥ c)", "relative_intensity": 0, "raman_active": false, "kinetic_energy": "Fe 52%, Mo 25%, O 23%"}, {"frequency_cm-1": 294, "symmetry": "Eu (⊥ c)", "relative_intensity": 4, "raman_active": false, "kinetic_energy": "O 95%", "motion": "bends MoO₄ groups"}, {"frequency_cm-1": 336, "symmetry": "Eg", "relative_intensity": null, "raman_active": true, "kinetic_energy": "O 93%", "motion": "bends MoO₄ groups"}, {"frequency_cm-1": 345, "symmetry": "Eg", "relative_intensity": null, "raman_active": true, "kinetic_energy": "O 84%, Mo 16%", "motion": "bends MoO₄ groups"}, {"frequency_cm-1": 359, "symmetry": "A1g", "relative_intensity": null, "raman_active": true, "kinetic_energy": "O 95%", "motion": "bends MoO₄ groups"}, {"frequency_cm-1": 361, "symmetry": "A2u (∥ c)", "relative_intensity": 6, "raman_active": false, "kinetic_energy": "O 62%, Fe 34%", "motion": "bends MoO₄ groups"}, {"frequency_cm-1": 368, "symmetry": "Eu (⊥ c)", "relative_intensity": 0, "raman_active": false, "kinetic_energy": "O 71%, Mo 23%", "motion": "bends MoO₄ groups"}, {"frequency_cm-1": 775, "symmetry": "Eg", "relative_intensity": null, "raman_active": true, "kinetic_energy": "O 79%, Mo 21%", "motion": "stretches Mo–O antisymmetrically"}, {"frequency_cm-1": 803, "symmetry": "Eu (⊥ c)", "relative_intensity": 100, "raman_active": false, "kinetic_energy": "O 80%, Mo 20%", "motion": "stretches Mo–O antisymmetrically"}, {"frequency_cm-1": 882, "symmetry": "A2u (∥ c)", "relative_intensity": 26, "raman_active": false, "kinetic_energy": "O 82%, Mo 18%", "motion": "stretches Mo–O antisymmetrically"}, {"frequency_cm-1": 956, "symmetry": "A1g", "relative_intensity": null, "raman_active": true, "kinetic_energy": "O 82%, Mo 18%", "motion": "stretches Mo–O antisymmetrically"}, {"frequency_cm-1": 970, "symmetry": "A2u (∥ c)", "relative_intensity": 0, "raman_active": false, "kinetic_energy": "O 98%", "motion": "stretches Mo–O symmetrically"}, {"frequency_cm-1": 984, "symmetry": "A1g", "relative_intensity": null, "raman_active": true, "kinetic_energy": "O 99%", "motion": "stretches Mo–O symmetrically"}]}}, "structure": {"cell": {"a": 5.726, "c": 8.026}, "sites": [["Cs", "1a", 0, 0, 0], ["Fe", "1b", 0, 0, 0.5], ["Mo", "2d", "1/3", "2/3", 0.2856], ["O", "2d", "1/3", "2/3", 0.0708], ["O", "6i", 0.1626, 0.8374, 0.3535]], "relaxed_in": "r²SCAN+U (U = 2.5 eV on Fe and 2.7 eV on Mo)", "starting_structure": "a calculated one from the Materials Project"}, "ground_state": {"method": "r²SCAN+U", "program": "dft", "energy_above_hull_meV_per_atom": 0, "magnetic_order": "antiferromagnetic", "kind_of_order_is_decided_in_this_method": false}, "notes_on_the_results": {"notes": ["No line or strength counts as a value, since the structure is unstable.", "The Born charges, as means over directions and each element's atoms, are 1.36 for Cs, 5.20 for Fe, 4.24 for Mo and −1.88 for O. A line's dipole needn't follow from the mean Born charges, since their principal values run from −4.55 to −0.68 for O.", "An imaginary frequency means that in r²SCAN+U the crystal would distort along that vibration. Moving the atoms along the vibration at 41i cm⁻¹ would lower the space group to P-3.", "The remaining notes are on the crystal's structure and ground state.", "The magnetic order is undecided, since the lowest states are too close to rank with confidence.", "The gap depends on the order: in r²SCAN+U and on the same k-points, another state, with a net moment of 5.0 μB per formula unit, has a gap that is 0.20 eV narrower."]}, "run_times": {"this_property": ["r²SCAN+U finite-difference Γ-point phonons with their ground state (24 atoms, 45 k-points, spin-polarised): 8.1 min on 16 vCPUs (Intel Xeon).", "r²SCAN+U single point with Berry-phase polarisation, 23 runs (24 atoms, 5×5×5 k-mesh, spin-polarised): 32 s to 2.9 min each on 16 vCPUs, summing to 36 min.", "HSE06 single point (24 atoms, 12 k-points, spin-polarised): 78 s on 16 vCPUs (Intel Xeon).", "HSE06 DFPT permittivity and Born charges with their ground state (24 atoms, 12 k-points, further k-points of its own for the field's response, spin-polarised): 8.2 min on 32 vCPUs (Intel Xeon).", "Together these used 16 vCPU-hours."]}}